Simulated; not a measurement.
{"formula": "FeCuSb2", "space_group": "P-3m1", "property": "magnetic ground state among collinear orders", "method": {"name": "r²SCAN", "program": "dft", "known_error": "On metals of V to Ni other than oxides and halides in our tests, it told rightly whether a magnet has a net moment or is an antiferromagnet in 82 of 96, made strong magnets' net moments 14% too large on average, and gave moments to 13 of 22 that have no magnetic order. Its competing phases and elements may have used any of our builds. Put on one zero, their energies agreed within 0.13 meV per atom in nine of ten, but about one magnetic run in fifty ended in another state."}, "notes": ["The moments are spins alone, and a site's is that within a sphere whose radius is about 0.4 of its atom's shortest bond.", "The values with spin–orbit coupling rest on a further run, with no atom moved and the spins started along c. All the others leave it out.", "r²SCAN puts the magnetic metals Cr, Fe and Co too low in energy beside many of their compounds, so one that has been made can seem unstable, most of all where that element is among its competing phases.", "Plain r²SCAN's moments in the antiferromagnetic metals that we tested were about right where the measured ones are large, but 1 to 2 μB too high where those are about 2 μB or less. Plain r²SCAN also gives moments, small or large, to many metals that have no magnetic order."], "caution": "Some of these results are doubtful; see the notes after them.", "structure": {"cell": {"a": 4.151, "c": 5.18}, "sites": [["Fe", "1a", 0, 0, 0], ["Cu", "1b", 0, 0, 0.5], ["Sb", "2d", "1/3", "2/3", 0.2342]], "relaxed_in": "r²SCAN", "starting_structure": "a calculated one from the Alexandria database"}, "values": {"magnetic_order": "antiferromagnetic", "kind_of_order_is_decided_in_this_method": true, "net_moment_μB_per_formula_unit": 0.0, "site_moments_μB": {"Fe": [2.59, -2.59]}, "with_spin_orbit": {"sizes_of_spin_moments_μB": {"Fe": 2.58}}, "without_it_on_the_same_k_points": {"sizes_of_spin_moments_μB": {"Fe": 2.58}}, "list_of_orders": [{"order": "the ground state's order (spins opposed in 2/3 of the Fe–Fe pairs at 4.15 Å, all at 5.17 Å and 2/3 at 7.19 Å)", "energy_meV_per_magnetic_atom": -35}, {"order": "spins opposed in 2/3 of the Fe–Fe pairs at 4.15 Å, none at 5.17 Å and 1/3 at 7.19 Å", "energy_meV_per_magnetic_atom": -27}, {"order": "spins opposed in 2/3 of the Fe–Fe pairs at 4.15 Å, none at 5.17 Å and 2/3 at 7.19 Å", "energy_meV_per_magnetic_atom": -22}, {"order": "spins opposed in 2/3 of the Fe–Fe pairs at 4.15 Å, all at 5.17 Å and 1/3 at 7.19 Å", "energy_meV_per_magnetic_atom": -21}, {"order": "parallel spins", "energy_meV_per_magnetic_atom": 0}]}, "ground_state": {"method": "r²SCAN", "program": "dft", "energy_above_hull_meV_per_atom": 90}, "notes_on_the_results": {"notes": ["By their coarse meshes of k-points, the list's energies can be several meV off.", "Spins are opposed in 2/3 of the Fe–Fe pairs at 4.15 Å and in all at 5.18 Å. The spins form alternating (011) layers, 3.0 Å apart.", "This is the lowest state found from seven collinear starts. The list's distances and energies, per Fe, are from rougher runs with fewer k-points, on the structure relaxed from parallel spins. With the two compared states relaxed and with the full k-points, this state lies 36 meV per Fe below parallel spins. The list leaves out further states, from −10.6 up.", "In its magnetic order, a distortion strains the crystal by up to 0.7% and shifts atoms by up to 0.02 Å, which is averaged out in the structure that is given."]}}